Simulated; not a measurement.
{"material": "amorphous Si₅₅C₄₅ at 2.680 g/cm³", "family": "covalent amorphous films", "design": {"base": "C", "second": "Si", "second_percent": 55, "third": null, "third_percent": 0, "fourth": null, "fourth_percent": 0, "packing": 105}, "nominal_atomic_percent": {"C": 45.0, "Si": 55.0}, "method": "One cell of this glass, which learned potentials quenched from the melt and DFT then relaxed. One cell's values scatter about the glass's. Springs hindered gas molecules from forming while it was hot, and where there is Si they also hinder any O from bonding to C or H. The density is an input. So fast a quench leaves far more dangling bonds than a real film has, and the composition may really crystallise or unmix. VASP then calculated the cells in r²SCAN+rVV10 at one k-point, without spin. A cell counts as relaxed if no force is over 0.15 eV/Å. A learned potential proposes how the ions follow a strain or a field, and directions in which it slides are pinned. That can leave one cell's modulus a fifth too high. The moduli are Voigt's averages, an upper bound. Neighbours are counted within 0.4 Å of the sum of their covalent radii but not across four-membered rings, and their means are over the atoms other than hydrogen. The mean bond length averages each kind of bond's median, and leaves out bonds to hydrogen. The formation energy is from the elements' crystals and molecules, whose runs had their own cutoff and k-meshes, with no correction. The electrons' responses are plain r²SCAN's. The spectrum is of independent electrons on a finer mesh, with the empty bands raised by HSE06's shift. The index is at 633 nm, from ε∞ in a finite field, with that spectrum's dispersion. A defect's absorption can pull a cell's index below √ε∞.", "check_against_measurements": {"summary": "Against measurements on deposited films, at their measured densities, this method's mean error, and its root-mean-square error in a change, were: Young's modulus 15% high and 31% (9 cases, and 4 with no value); index 31% high and 76% (10 cases, and 7 with no value); dielectric constant κ 4% low and 23% (13 cases, and 1 with no value). Over amorphous materials of all sorts, they were 1% high and 2% for 50 bond lengths, and 1% high and 13% for 53 coordination numbers. The index did no better than predicting no change. No formation energy or thermal conductivity was compared.", "properties": {"Young's modulus": {"bar": "missed, with an error in a change of 31%, against a bar of 22% and 143% for predicting no change", "least_change_taken_as_resolved": "37%"}, "dielectric constant κ": {"bar": "missed, with an error in a change of 23%, against a bar of 15% and 40% for predicting no change", "least_change_taken_as_resolved": "27%"}, "mean bond length": {"bar": "missed, with an error in a change of 2.7% among films, against a bar of 2% and 22% for predicting no change", "least_change_taken_as_resolved": "4%"}, "mean coordination number": {"bar": "missed, with an error in a change of 13% (15% among films), against a bar of 10% and 69% for predicting no change", "least_change_taken_as_resolved": "17%"}}, "failed": {"refractive index": "an error in a change of 76%, against a bar of 3.5% and 18% for predicting no change"}}, "atoms_in_the_cell": {"C": 45, "Si": 55}, "density_g_per_cm3": 2.68, "youngs_modulus_gpa": 227.86, "mean_coordination": 3.94, "mean_bond_length_angstrom": 1.98, "formation_energy_ev_per_atom": 0.179, "pressure_gpa": -9.964, "bulk_modulus_gpa": 113.795, "shear_modulus_gpa": 97.687, "failures": [], "structure_from_the_learned_potential": {"cubic_cell_side_angstrom": 10.891, "positions_angstrom": {"C": [[9.756, 3.212, 8.471], [3.083, 8.57, 1.105], [0.444, 3.152, 2.836], [4.64, 1.925, 3.519], [1.827, 0.757, 4.722], [9.616, 10.321, 0.702], [4.475, 0.134, 1.122], [1.534, 0.456, 1.762], [4.919, 3.053, 6.276], [7.35, 1.386, 5.258], [2.224, 3.907, 4.745], [9.047, 7.929, 2.763], [4.555, 4.981, 3.206], [5.523, 5.94, 7.212], [5.182, 7.522, 9.585], [6.876, 10.289, 10.085], [7.142, 0.338, 2.335], [8.234, 7.541, 10.661], [5.96, 8.122, 1.791], [6.422, 7.075, 4.401], [10.059, 9.239, 8.936], [1.281, 4.843, 9.961], [3.065, 3.247, 1.073], [7.907, 4.431, 6.372], [9.797, 8.308, 5.902], [9.1, 0.259, 6.918], [0.029, 2.292, 0.296], [10.363, 2.538, 5.49], [9.823, 5.174, 1.135], [7.38, 4.866, 9.655], [1.406, 6.235, 6.779], [4.126, 9.54, 4.121], [1.109, 8.786, 3.593], [6.964, 2.063, 8.367], [9.906, 6.208, 8.146], [6.172, 2.448, 0.633], [7.391, 5.303, 2.086], [1.979, 7.695, 9.008], [9.915, 10.772, 3.808], [0.352, 7.801, 0.537], [1.682, 5.899, 2.169], [4.627, 4.255, 9.282], [10.197, 5.498, 4.399], [1.256, 2.14, 8.372], [1.636, 10.578, 10.029]], "Si": [[6.271, 3.247, 9.781], [9.454, 4.141, 5.38], [2.054, 4.54, 6.506], [4.157, 3.581, 4.393], [6.171, 0.322, 8.341], [5.651, 8.774, 5.172], [1.549, 10.531, 6.306], [7.384, 3.295, 2.023], [1.478, 2.372, 1.517], [4.503, 9.275, 2.177], [2.782, 10.419, 0.646], [4.88, 7.684, 7.499], [8.044, 8.117, 6.719], [8.836, 10.521, 9.875], [6.942, 6.145, 6.021], [9.107, 5.976, 2.782], [4.469, 2.048, 1.591], [3.772, 0.538, 4.588], [8.817, 1.53, 8.437], [6.28, 0.493, 0.674], [9.529, 8.384, 0.951], [0.937, 10.706, 3.381], [0.969, 4.823, 3.552], [8.711, 4.708, 8.232], [1.042, 2.454, 4.477], [5.783, 5.762, 9.077], [4.279, 1.236, 6.899], [9.875, 3.281, 1.578], [0.904, 6.125, 8.615], [6.504, 8.393, 10.732], [8.986, 7.708, 8.861], [2.159, 0.643, 8.352], [0.55, 5.859, 0.599], [6.571, 1.648, 3.574], [10.521, 6.585, 6.226], [2.574, 7.648, 7.124], [7.215, 8.341, 3.177], [3.309, 4.98, 1.933], [8.862, 0.048, 2.284], [6.783, 2.767, 6.524], [0.308, 0.443, 0.341], [10.305, 9.759, 7.104], [0.227, 3.016, 7.153], [7.298, 10.55, 6.401], [3.434, 7.453, 10.383], [0.369, 3.144, 9.624], [4.309, 4.419, 7.387], [3.155, 4.529, 10.427], [9.235, 1.045, 5.26], [10.119, 8.811, 4.098], [0.805, 8.863, 9.833], [2.503, 8.821, 4.964], [5.88, 6.153, 2.855], [1.61, 7.83, 1.991], [8.142, 5.685, 0.325]]}}, "structure_relaxed_by_dft": {"cubic_cell_side_angstrom": 10.891, "positions_angstrom": {"C": [[9.759, 3.223, 8.466], [3.089, 8.579, 1.107], [0.422, 3.148, 2.852], [4.633, 1.921, 3.525], [1.819, 0.745, 4.75], [9.619, 10.306, 0.703], [4.485, 0.136, 1.104], [1.536, 0.45, 1.773], [4.914, 3.053, 6.262], [7.376, 1.42, 5.25], [2.229, 3.901, 4.734], [9.056, 7.938, 2.767], [4.55, 4.986, 3.164], [5.466, 5.946, 7.202], [5.186, 7.54, 9.599], [6.885, 10.292, 10.075], [7.155, 0.353, 2.33], [8.256, 7.539, 10.661], [5.98, 8.135, 1.789], [6.423, 7.093, 4.41], [10.085, 9.235, 8.926], [1.277, 4.821, 9.971], [3.043, 3.206, 1.063], [7.893, 4.443, 6.384], [9.802, 8.308, 5.913], [9.12, 0.257, 6.92], [10.881, 2.28, 0.32], [10.371, 2.551, 5.525], [9.815, 5.16, 1.141], [7.364, 4.879, 9.641], [1.41, 6.248, 6.783], [4.105, 9.548, 4.09], [1.107, 8.788, 3.595], [6.982, 2.073, 8.346], [9.93, 6.196, 8.133], [6.169, 2.467, 0.623], [7.379, 5.326, 2.091], [2.02, 7.681, 9.023], [9.917, 10.775, 3.812], [0.366, 7.792, 0.524], [1.663, 5.899, 2.176], [4.607, 4.235, 9.269], [10.189, 5.481, 4.429], [1.228, 2.114, 8.417], [1.654, 10.58, 10.027]], "Si": [[6.273, 3.247, 9.757], [9.405, 4.108, 5.356], [2.027, 4.54, 6.491], [4.15, 3.575, 4.383], [6.183, 0.32, 8.31], [5.649, 8.841, 5.096], [1.56, 10.488, 6.318], [7.359, 3.322, 2.006], [1.45, 2.357, 1.533], [4.503, 9.278, 2.174], [2.781, 10.439, 0.652], [4.898, 7.728, 7.486], [8.029, 8.114, 6.757], [8.848, 10.516, 9.87], [6.921, 6.156, 6.032], [9.094, 5.986, 2.785], [4.462, 2.038, 1.608], [3.767, 0.521, 4.591], [8.834, 1.532, 8.4], [6.293, 0.502, 0.663], [9.542, 8.381, 0.949], [0.938, 10.703, 3.393], [0.968, 4.813, 3.556], [8.707, 4.715, 8.223], [1.025, 2.445, 4.493], [5.754, 5.768, 9.068], [4.268, 1.189, 6.93], [9.854, 3.27, 1.597], [0.917, 6.105, 8.622], [6.522, 8.397, 10.752], [9.006, 7.703, 8.862], [2.163, 0.629, 8.346], [0.548, 5.844, 0.612], [6.571, 1.654, 3.584], [10.522, 6.616, 6.248], [2.606, 7.63, 7.086], [7.233, 8.355, 3.186], [3.293, 4.984, 1.892], [8.871, 0.035, 2.289], [6.781, 2.766, 6.514], [0.308, 0.439, 0.344], [10.323, 9.765, 7.096], [0.256, 3.01, 7.183], [7.332, 10.442, 6.44], [3.454, 7.565, 10.386], [0.339, 3.128, 9.648], [4.291, 4.405, 7.371], [3.13, 4.377, 10.418], [9.239, 1.052, 5.268], [10.125, 8.815, 4.104], [0.817, 8.859, 9.836], [2.534, 8.731, 4.928], [5.863, 6.187, 2.854], [1.6, 7.832, 1.996], [8.138, 5.693, 0.32]]}}, "run_times": ["melt and quenches on learned NEPs in LAMMPS, and an anneal on PET-MAD-S 1.6, 6 runs (100 atoms): 3,962 to 5,301 s each on 4 vCPUs (AMD EPYC).", "r²SCAN+rVV10 relaxation in VASP, 6 runs (100 atoms): 274 to 1,040 s each on 16 vCPUs (AMD EPYC, Intel Xeon).", "r²SCAN response to a field in VASP, 3 runs (100 atoms): 1,389 to 1,871 s each on 16 vCPUs (AMD EPYC).", "r²SCAN+rVV10 force constants in VASP, 3 runs (100 atoms): 301 to 545 s each on 16 vCPUs (AMD EPYC, Intel Xeon).", "r²SCAN+rVV10 elastic constants in VASP, 6 runs (100 atoms): 527 to 975 s each on 16 vCPUs (AMD EPYC, Intel Xeon).", "HSE06 levels in VASP, 4 runs (100 atoms): 59 to 127 s each on 16 vCPUs (AMD EPYC, Intel Xeon).", "r²SCAN optical spectrum in VASP, 4 runs (100 atoms): 261 to 463 s each on 16 vCPUs (AMD EPYC, Intel Xeon).", "r²SCAN response to a field in VASP, with no result: 72 s on 16 vCPUs (AMD EPYC)."]}